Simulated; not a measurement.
{"material": "amorphous SiO₂/largely crystalline HfO₂ with an oxide layer of 75% Ac and 25% Eu", "family": "dipole layers between amorphous silica and largely crystalline hafnia", "design": {"dopant": "Eu", "codopant": "Ac", "share": 75}, "added_cations_1e14_per_cm2": {"Ac": 5.44, "Eu": 1.81}, "method": "Learned potentials made this structure. NEP89 quenched the two films, and PET-MAD relaxed them, and then, with every mass set to 25 u, melted the middle of the stack at 5000 K, held it at 3200 K for 4.5 ps, cooled it to 1400 K in 9 ps and then to 100 K, and relaxed it. r²SCAN in VASP at 420 eV (PAW, Γ point, dipole correction) then relaxed it for up to 12 steps, towards 0.12 eV/Å. Atoms tagged 0 stayed where the potentials put them, and those tagged 2 moved as one body. A threshold shift is the vacuum step of a blank, which is the same stack with a layer of HfO₂, less this stack's. The learned potential is poor for open 4f shells, so it melted Y in place of Eu, and only the DFT relaxation tells the two apart. There Eu is trivalent, with its 4f electrons held in the core, so their levels are left out of the gap. Our DFT code has no PAW file of Eu, Gd or Yb with 4f in the core, so VASP calculated these cells. The undoped ones are our DFT code's.", "check_against_measurements": "This method missed its check: for six elements, differences between mean shifts were 0.32 V off, where 0.25 was allowed and predicting no change gives 0.44. That supports a large change's direction, and not its size. The other quantities are unchecked. No measured shift was compared for Ac. No measured shift was compared for Eu.", "limits": "There is no silicon channel, gate metal or fixed charge, and the layer was put at the interface by hand. The potentials have no explicit long-range electrostatics. PET-MAD's energies favour large dipoles more than r²SCAN's do, so it probably exaggerates differences between layers. The slab's free faces can set its gap. The melt's height is fixed by an assumed volume for each oxide, which the added thickness mostly repeats.", "note": "This is one small glass. Its step scatters from glass to glass by 0.6 to 1.2 V, depending on the layer, so only the mean of many is a prediction. A state's shares are of its weight inside VASP's PAW spheres, and another division would give other shares.", "zero_of_the_shifts": "The blank only adds HfO₂ to HfO₂, which should shift nothing, yet its vacuum step lies 0.26 ± 0.05 V from that of the stack with no layer, for an unknown cause. So the zero of these shifts is unsure by about that much, and those from the blank were mostly more negative than the measured ones.", "threshold_shift_of_all_cells_V": {"mean": -0.591, "standard_error": 0.068, "cells": 127, "mean_from_the_stack_with_no_layer": -0.326}, "left_out_of_the_mean_because": "the gap was under 0.2 eV", "r2SCAN": {"vacuum_step_hafnia_less_silica_eV": -0.549, "slab_gap_eV": 0.017, "highest_filled_state_shares": {"O": 0.94, "Si": 0.0, "Hf": 0.04, "Ac": 0.01, "Eu": 0.0}, "lowest_empty_state_shares": {"O": 0.94, "Si": 0.0, "Hf": 0.05, "Ac": 0.01, "Eu": 0.0}, "threshold_shift_V": -0.741, "largest_force_left_eV_per_angstrom": 0.807, "dopants": {"Ac": {"effective_coordination_number": 6.16, "oxygen_bond_angstrom": 2.577, "share_of_its_oxygens_on_Si": 0.19, "share_of_its_oxygens_on_Hf": 0.81}, "Eu": {"effective_coordination_number": 4.35, "oxygen_bond_angstrom": 2.242, "share_of_its_oxygens_on_Si": 0.38, "share_of_its_oxygens_on_Hf": 0.5}}, "Si_O_Si_bridges": 43, "oxygens_on_one_Si": 8, "O_O_bonds": 0}, "structure_from_the_learned_potentials": {"cell_angstrom": [10.5, 10.5, 30.0], "elements": "O Si O Si O O O Si Si Si Si O O O O O O O Si O O O O O O O O Si Si O O O Si Si Si Si O O O O O Si O Si Si O O Si O O O Si Si Si O O Si O O O O O O O O O O Si Si O O Si O O O Hf Hf O O O O Hf Hf O O Hf O O O Hf Hf O Hf O O O O O O Hf Hf Hf O Hf Hf O O O O O O O O O Hf Hf Hf O O O O Hf Hf O O O Hf O O Hf O Hf Hf O Hf O O O O Hf O O O O O Ac Ac O Ac O O O Eu Ac O O O Ac O O Eu Ac O O", "tags": "00011100100010000111001100100010110000110000111000011111110011111011111012211122112222122111112111222211121111111112222122222211112121212212222211111111111111111111", "positions_angstrom": [[5.39, 8.342, 6.011], [2.246, 3.444, 6.095], [2.34, 6.485, 8.079], [3.605, 8.782, 10.991], [9.131, 5.227, 10.894], [5.779, 9.53, 14.039], [1.194, 2.421, 5.377], [0.856, 8.887, 6.594], [7.835, 4.456, 10.266], [4.861, 2.137, 6.71], [2.404, 6.354, 6.45], [0.125, 1.775, 7.702], [9.411, 9.741, 10.66], [1.341, 10.381, 6.156], [5.27, 7.155, 8.327], [6.27, 3.005, 6.722], [5.158, 4.375, 8.57], [3.419, 3.622, 10.413], [2.221, 0.753, 11.033], [5.95, 7.019, 12.975], [3.773, 2.955, 5.802], [7.704, 4.504, 8.605], [9.64, 0.816, 12.708], [4.053, 5.685, 11.756], [3.962, 6.274, 6.081], [1.108, 8.76, 8.191], [2.474, 7.802, 10.362], [6.443, 4.4, 7.574], [5.823, 9.786, 6.625], [7.312, 9.922, 6.036], [7.145, 1.634, 12.477], [1.628, 7.661, 5.855], [5.588, 5.527, 12.359], [7.141, 1.628, 10.802], [0.986, 2.712, 8.682], [5.941, 8.342, 9.182], [6.418, 5.698, 6.582], [5.719, 9.681, 8.254], [3.326, 10.245, 10.354], [9.902, 8.707, 13.103], [4.353, 1.982, 8.261], [0.433, 1.247, 6.199], [5.031, 0.62, 6.151], [8.786, 10.09, 6.589], [10.146, 9.908, 12.096], [5.093, 8.373, 10.531], [3.716, 8.641, 12.606], [1.553, 7.498, 9.093], [9.752, 8.802, 6.326], [9.444, 0.815, 5.737], [1.853, 4.984, 5.76], [2.887, 4.552, 11.682], [0.126, 5.213, 10.276], [4.947, 8.203, 13.627], [1.18, 10.179, 11.673], [2.984, 1.473, 12.224], [8.522, 1.686, 13.485], [5.648, 2.269, 10.446], [0.121, 3.906, 9.33], [8.699, 10.322, 8.204], [7.474, 8.52, 9.628], [6.58, 5.108, 11.083], [5.614, 4.389, 13.488], [0.268, 6.65, 9.574], [1.548, 1.732, 9.882], [2.088, 3.343, 7.694], [0.557, 6.366, 14.693], [8.168, 10.032, 9.712], [4.613, 3.083, 9.444], [8.14, 2.869, 10.487], [9.299, 3.05, 13.844], [5.295, 6.881, 6.725], [3.498, 8.596, 20.19], [7.783, 0.576, 24.618], [7.455, 9.326, 22.805], [6.9, 5.996, 19.963], [3.703, 0.648, 17.213], [0.962, 3.486, 16.026], [10.224, 0.58, 24.568], [4.926, 9.332, 22.609], [7.996, 6.74, 18.157], [3.249, 6.686, 19.104], [1.093, 4.076, 23.094], [2.532, 4.074, 24.62], [4.974, 7.58, 24.567], [8.929, 5.826, 24.194], [8.783, 2.829, 17.478], [7.783, 4.076, 24.623], [2.206, 2.326, 22.806], [10.228, 2.532, 20.41], [8.62, 8.651, 17.742], [0.17, 5.394, 18.345], [6.518, 10.238, 15.853], [0.901, 2.617, 18.805], [2.533, 0.575, 24.62], [1.097, 7.391, 20.849], [0.904, 4.068, 21.073], [8.866, 1.049, 20.237], [7.455, 2.327, 22.807], [3.678, 5.825, 24.195], [3.678, 9.324, 24.194], [6.343, 4.077, 23.095], [4.828, 0.787, 19.287], [10.346, 5.824, 20.411], [1.539, 9.315, 19.828], [2.205, 9.326, 22.806], [6.848, 4.586, 18.164], [5.22, 6.762, 18.812], [8.023, 0.055, 17.265], [3.383, 2.707, 17.706], [6.322, 4.238, 20.832], [7.254, 9.147, 19.302], [8.98, 4.06, 20.001], [2.824, 4.809, 19.533], [8.817, 4.829, 17.494], [1.092, 0.576, 23.095], [8.929, 2.326, 24.196], [10.224, 4.081, 24.564], [10.178, 2.333, 22.61], [8.355, 5.559, 15.728], [7.784, 7.576, 24.62], [1.093, 7.576, 23.092], [8.928, 9.326, 24.194], [2.533, 7.574, 24.618], [10.177, 9.335, 22.608], [10.177, 5.834, 22.609], [8.491, 9.668, 20.755], [10.081, 8.665, 16.341], [1.165, 0.679, 20.982], [1.956, 4.151, 17.68], [2.205, 5.824, 22.806], [5.354, 9.383, 20.191], [6.343, 7.576, 23.094], [7.379, 8.281, 16.002], [6.342, 0.575, 23.094], [9.943, 9.233, 19.333], [7.456, 5.825, 22.808], [10.224, 7.581, 24.565], [6.595, 0.283, 21.069], [3.678, 2.325, 24.196], [4.928, 2.331, 22.612], [4.973, 4.08, 24.567], [4.974, 0.577, 24.566], [4.927, 5.834, 22.61], [2.268, 0.088, 15.966], [5.881, 6.307, 16.466], [10.176, 1.251, 16.538], [6.186, 7.645, 21.035], [4.6, 2.212, 13.653], [2.308, 0.21, 18.681], [1.324, 5.046, 11.381], [5.2, 1.362, 15.828], [0.605, 4.322, 14.084], [6.942, 2.364, 19.233], [8.054, 0.925, 14.831], [1.903, 7.987, 18.277], [3.058, 5.884, 17.152], [3.112, 2.284, 20.227], [5.021, 9.58, 17.102], [4.282, 7.504, 14.927], [9.165, 7.46, 14.702], [2.009, 8.023, 15.889], [2.673, 3.934, 13.162], [8.69, 6.857, 20.592]]}, "structure_after_r2SCAN": {"cell_angstrom": [10.5, 10.5, 30.0], "elements": "O Si O Si O O O Si Si Si Si O O O O O O O Si O O O O O O O O Si Si O O O Si Si Si Si O O O O O Si O Si Si O O Si O O O Si Si Si O O Si O O O O O O O O O O Si Si O O Si O O O Hf Hf O O O O Hf Hf O O Hf O O O Hf Hf O Hf O O O O O O Hf Hf Hf O Hf Hf O O O O O O O O O Hf Hf Hf O O O O Hf Hf O O O Hf O O Hf O Hf Hf O Hf O O O O Hf O O O O O Ac Ac O Ac O O O Eu Ac O O O Ac O O Eu Ac O O", "tags": "00011100100010000111001100100010110000110000111000011111110011111011111012211122112222122111112111222211121111111112222122222211112121212212222211111111111111111111", "positions_angstrom": [[5.39, 8.342, 6.011], [2.246, 3.444, 6.095], [2.34, 6.485, 8.079], [3.596, 8.786, 10.969], [9.144, 5.199, 10.906], [5.832, 9.568, 13.91], [1.194, 2.421, 5.377], [0.856, 8.887, 6.594], [7.845, 4.438, 10.261], [4.861, 2.137, 6.71], [2.404, 6.354, 6.45], [0.125, 1.775, 7.702], [9.334, 9.878, 10.704], [1.341, 10.381, 6.156], [5.27, 7.155, 8.327], [6.27, 3.005, 6.722], [5.158, 4.375, 8.57], [3.402, 3.64, 10.382], [2.212, 0.754, 10.999], [6.005, 7.053, 12.918], [3.773, 2.955, 5.802], [7.704, 4.504, 8.605], [9.667, 0.707, 12.928], [4.074, 5.701, 11.728], [3.962, 6.274, 6.081], [1.108, 8.76, 8.191], [2.467, 7.799, 10.362], [6.443, 4.4, 7.574], [5.823, 9.786, 6.625], [7.312, 9.922, 6.036], [7.12, 1.425, 12.348], [1.628, 7.661, 5.855], [5.6, 5.546, 12.328], [7.103, 1.571, 10.689], [0.986, 2.712, 8.682], [5.941, 8.342, 9.182], [6.418, 5.698, 6.582], [5.719, 9.681, 8.254], [3.316, 10.243, 10.322], [9.98, 8.584, 12.949], [4.353, 1.982, 8.261], [0.433, 1.247, 6.199], [5.031, 0.62, 6.151], [8.786, 10.09, 6.589], [10.15, 9.898, 12.096], [5.092, 8.386, 10.526], [3.696, 8.634, 12.584], [1.553, 7.498, 9.093], [9.752, 8.802, 6.326], [9.444, 0.815, 5.737], [1.853, 4.984, 5.76], [2.905, 4.561, 11.663], [0.13, 5.221, 10.26], [4.982, 8.247, 13.557], [1.158, 10.197, 11.624], [2.96, 1.474, 12.19], [8.41, 1.613, 13.44], [5.609, 2.279, 10.449], [0.121, 3.906, 9.33], [8.699, 10.322, 8.204], [7.479, 8.521, 9.619], [6.59, 5.089, 11.078], [5.632, 4.485, 13.541], [0.251, 6.658, 9.557], [1.549, 1.739, 9.865], [2.088, 3.343, 7.694], [0.391, 6.225, 14.332], [8.126, 10.059, 9.694], [4.59, 3.091, 9.431], [8.098, 2.844, 10.456], [8.991, 3.106, 13.531], [5.295, 6.881, 6.725], [3.404, 8.568, 19.67], [7.545, 0.62, 24.167], [7.217, 9.37, 22.354], [6.812, 6.013, 19.628], [3.679, 0.709, 17.088], [0.721, 3.366, 15.828], [9.986, 0.624, 24.116], [4.689, 9.376, 22.158], [8.396, 6.51, 18.19], [3.245, 6.705, 18.609], [0.855, 4.12, 22.643], [2.294, 4.118, 24.169], [4.736, 7.624, 24.116], [8.691, 5.87, 23.743], [8.968, 2.627, 17.85], [7.545, 4.12, 24.171], [1.968, 2.37, 22.355], [10.012, 2.645, 19.907], [8.637, 8.454, 17.465], [0.185, 5.279, 18.044], [6.53, 10.141, 15.785], [0.951, 2.63, 18.527], [2.295, 0.619, 24.169], [0.885, 7.472, 20.476], [0.694, 4.17, 20.635], [8.787, 1.033, 20.057], [7.217, 2.371, 22.356], [3.44, 5.869, 23.744], [3.441, 9.368, 23.743], [6.105, 4.121, 22.644], [4.427, 0.865, 19.074], [10.113, 5.946, 20.015], [1.43, 9.288, 19.484], [1.967, 9.37, 22.354], [6.839, 4.526, 17.851], [5.235, 6.669, 18.327], [8.04, -0.115, 17.128], [3.297, 2.707, 17.309], [6.069, 4.293, 20.462], [7.216, 8.873, 18.961], [8.749, 4.335, 19.803], [2.773, 4.886, 19.146], [8.828, 4.634, 17.333], [0.854, 0.62, 22.643], [8.691, 2.37, 23.744], [9.986, 4.125, 24.113], [9.94, 2.377, 22.159], [8.318, 5.39, 15.594], [7.546, 7.62, 24.168], [0.855, 7.62, 22.641], [8.69, 9.37, 23.743], [2.295, 7.618, 24.167], [9.939, 9.379, 22.157], [9.939, 5.878, 22.158], [8.368, 9.614, 20.429], [9.997, 8.506, 16.011], [1.07, 0.68, 20.536], [1.885, 4.164, 17.338], [1.967, 5.868, 22.354], [5.236, 9.405, 19.412], [6.105, 7.62, 22.643], [7.243, 8.103, 15.923], [6.104, 0.619, 22.642], [9.874, 9.244, 18.98], [7.218, 5.869, 22.357], [9.986, 7.625, 24.114], [6.439, 0.194, 20.528], [3.44, 2.369, 23.745], [4.69, 2.375, 22.16], [4.735, 4.124, 24.116], [4.736, 0.621, 24.115], [4.689, 5.878, 22.159], [2.413, 0.001, 15.702], [5.773, 5.847, 15.996], [10.4, 1.029, 16.657], [5.904, 7.628, 20.579], [4.692, 2.14, 13.521], [1.866, 0.138, 18.056], [1.345, 5.057, 11.343], [5.17, 1.198, 15.739], [0.452, 4.15, 13.815], [6.755, 2.344, 19.126], [7.853, 0.973, 14.815], [1.78, 7.936, 17.884], [2.977, 5.825, 16.717], [3.011, 2.576, 20.073], [5.13, 9.646, 17.363], [4.337, 7.575, 14.869], [8.963, 7.296, 14.405], [1.891, 7.912, 15.433], [2.709, 3.911, 13.119], [8.495, 7.198, 20.475]]}, "run_times": ["melt and quench of 2 cells with the learned potential PET-MAD, 64 runs (164 atoms): 3,180 to 7,196 s each on 4 vCPUs (AMD EPYC).", "r²SCAN relaxation in VASP, 128 runs (164 atoms): 1,221 to 12,076 s each on 16 vCPUs (AMD EPYC, Intel Xeon).", "HSE06 single point in VASP, 4 runs (164 atoms): 1,514 to 2,201 s each on 16 vCPUs (AMD EPYC)."]}